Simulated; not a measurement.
{"formula": "TlCoF3", "space_group": "Pm-3m", "property": "lattice thermal conductivity", "of": {"temperature_K": 300}, "method": {"name": "the phonons' Boltzmann equation with three-phonon, four-phonon and isotope scattering but none by spins, and wave-like tunnelling between branches, on forces from r²SCAN+U", "program": "The DFT code, phono3py 4.13 and FourPhonon 1.3, with our own scripts for the force constants", "known_error": "In our test of r²SCAN near 300 K on 7 crystals with such strongly damped phonons, it was typically a factor of 1.4 from the measured value, and mostly too low. None of those was a metal or a magnet, or held hydrogen."}, "notes": ["The crystal is taken as perfectly ordered, and any mixing of its elements on one kind of site, as in a solid solution, would usually lower the conductivity, and greatly if their masses differ widely.", "The conductivity is a mean over directions, for the perfect lattice as it is at 0 K, whether or not that survives to this temperature.", "The strongest bonds set the cubic forces' share, which says little of a loosely held atom.", "The carriers' medians are weighted by the heat that each mode carries, and that of the free path needn't be the product of the other two. These medians follow whichever modes still carry the heat, so more scattering can raise them.", "Branches are counted from the lowest at each wavevector.", "The phonons' mesh has 2,197 wavevectors, and a listed mode's share of the heat is that of all its equivalent wavevectors together. The modes nearest Γ also stand for the longer waves that the mesh misses, so their shares, and those of the lowest frequencies, depend on the mesh. The four-phonon rates are sampled at random, so the lifetime and share of a mode that is scattered mostly that way can be far off.", "Tunnelling between branches is in the conductivity, and is left out of the shares of the heat and of the medians.", "The heat capacity and the diffusivity too are the vibrations' alone.", "Wavevectors q are in the reciprocal axes of the conventional cell.", "The vibrations are calculated without spin–orbit coupling, which can shift them with such heavy atoms.", "The remaining notes are on the crystal's structure and ground state.", "In our tests on five chlorides and bromides, the gap in r²SCAN with a U was up to 1.5 eV too narrow. We have tested no fluoride, whose gap may be several eV too narrow.", "r²SCAN+U can choose the wrong magnetic order, or give one to a crystal that really has none."], "caution": "Some of these results are doubtful; see the notes after them.", "values": {"conductivity_W_per_m_K": 2.9, "isotopically_pure_conductivity_W_per_m_K": 2.9, "conductivity_in_100_nm_grains_W_per_m_K": 2.5, "frequency_below_which_heat_is_carried_in_100_nm_grains_cm-1": {"50%": 131, "90%": 284}, "percent_of_heat_by_the_lowest_three_branches_in_100_nm_grains": 35, "lattice_thermal_diffusivity_mm2_per_s": 1.1, "isochoric_heat_capacity_MJ_per_m3_K": 2.68, "heat_carriers": {"median_free_path_nm": 3.3, "median_speed_km_per_s": 2.1, "median_lifetime_ps": 1.3, "percent_of_heat_capacity_that_carries_half_the_heat": 5.4}, "frequency_below_which_heat_is_carried_cm-1": {"50%": 114, "90%": 280}, "percent_of_heat_by_frequency_cm-1": {"0 to 50": 38, "50 to 100": 9, "100 to 150": 15, "150 to 200": 10, "200 to 250": 12, "250 to 300": 11, "300 to 350": 3, "over 350": 3}, "percent_of_heat_by_branch": {"1": 12, "2": 11, "3": 21, "4": 5, "5": 7, "6": 7, "7 to 15": 37}, "modes_that_carry_the_most_heat": [{"branch": 3, "at": "q = (1/13, 0, 0)", "equivalent_wavevectors": 6, "frequency_cm-1": 27, "speed_km_per_s": 4.0, "lifetime_ps": 38, "percent_of_heat": 6.7}, {"branch": 3, "at": "q = (1/13, 1/13, 0)", "equivalent_wavevectors": 12, "frequency_cm-1": 36, "speed_km_per_s": 3.6, "lifetime_ps": 24, "percent_of_heat": 6.1}, {"branch": 3, "at": "q = (1/13, 1/13, 1/13)", "equivalent_wavevectors": 8, "frequency_cm-1": 42, "speed_km_per_s": 3.3, "lifetime_ps": 20, "percent_of_heat": 2.4}, {"branch": 1, "at": "q = (1/13, 1/13, 0)", "equivalent_wavevectors": 12, "frequency_cm-1": 17, "speed_km_per_s": 1.9, "lifetime_ps": 30, "percent_of_heat": 2.1}, {"branch": 3, "at": "q = (2/13, 1/13, 0)", "equivalent_wavevectors": 24, "frequency_cm-1": 52, "speed_km_per_s": 2.6, "lifetime_ps": 8.1, "percent_of_heat": 1.7}, {"branch": 1, "at": "q = (1/13, 0, 0)", "equivalent_wavevectors": 6, "frequency_cm-1": 12, "speed_km_per_s": 2.0, "lifetime_ps": 39, "percent_of_heat": 1.7}, {"branch": 2, "at": "q = (1/13, 0, 0)", "equivalent_wavevectors": 6, "frequency_cm-1": 12, "speed_km_per_s": 2.0, "lifetime_ps": 39, "percent_of_heat": 1.7}, {"branch": 1, "at": "q = (2/13, 1/13, 0)", "equivalent_wavevectors": 24, "frequency_cm-1": 26, "speed_km_per_s": 1.7, "lifetime_ps": 19, "percent_of_heat": 1.6}], "heat_capacity_weighted_anharmonic_linewidth_percent_of_frequency": 4.2, "cubic_forces_at_classical_thermal_displacements_percent_of_harmonic": 22, "four_phonon_percent_of_heat_carrying_phonons_scattering": 21, "tunnelling_percent_of_conductivity": 10}, "structure": {"cell": {"a": 4.136}, "sites": [["Tl", "1a", 0, 0, 0], ["Co", "1b", 0.5, 0.5, 0.5], ["F", "3c", 0, 0.5, 0.5]], "relaxed_in": "r²SCAN+U (U = 2.3 eV on Co)", "starting_structure": "a calculated one from the Materials Cloud three-dimensional crystals database, as copied in the data set Massive Atomic Diversity"}, "ground_state": {"method": "r²SCAN+U", "program": "dft", "energy_above_hull_meV_per_atom": 0, "magnetic_order": "antiferromagnetic"}, "notes_on_the_results": {"notes": ["Those differ slightly, which adds to the error of any difference between the runs, and can by itself fail a check.", "The force constants were fitted to the forces in 46 randomly displaced supercells, without the long-range forces of Born charges, which couldn't be calculated.", "The forces are those of the antiferromagnetic state that was calculated, at 0 K. Its spins or orbitals then have less symmetry than the crystal, so the fit averages the force constants over their domains, and misses the harmonic forces by 7.5%. Heat that the spins carry is left out, and so is their scattering of phonons. That scattering would lower the lattice's part, above all where the spins are disordered. In our test at 300 K, MnF₂, MnO and MnTe, and NiO and Fe₂O₃ with a U, came out at 0.7 to 1.4 times their measured conductivities, but Cr₂O₃ at 3.4 times.", "The conductivity would be 25% higher without four-phonon scattering, and unchanged in the relaxation-time approximation.", "Our own correction for the longest sound waves, which phono3py's mesh samples poorly, gives 8% of the conductivity.", "The grains' walls are taken to scatter every phonon. The conductivity in grains includes 0.30 W/(m K) of tunnelling, which was calculated again with the walls' scattering added to the modes' widths.", "Tunnelling isn't calculated again for the mean values without four-phonon scattering and with one isotope of each element, but is held at 0.30 W/(m K).", "By the fitted force constants, the lowest optical mode at Γ is 81 cm⁻¹, with 36% of its kinetic energy on Tl, 34% on F and 30% on Co; and the lowest mode of the waves that double the cell, at M, is 46 cm⁻¹, with 100% of its kinetic energy on Tl. A mode can be low because its atoms are heavy, so these shares needn't show which atom is held most loosely.", "At 300 K its phonons are strongly damped. Heat then also shifts their frequencies, which is left out, and can change the value by a third or more.", "A separate calculation of its harmonic spectrum, by frozen waves, found no imaginary mode at its own wavevectors."]}, "run_times": {"this_property": ["Drawing of randomly displaced supercells: 1 s on 4 vCPUs (AMD EPYC).", "r²SCAN+U single point, 48 runs (spin-polarised): from 17 s (30 atoms, 12 k-points) to 2.5 min (50 atoms, 9 k-points) on 16 vCPUs (AMD EPYC), summing to 29 min.", "r²SCAN+U single point, 2 runs (30 atoms, 9 k-points, spin-polarised): 34 to 47 s each on 4 vCPUs (AMD EPYC).", "PBEsol+U single point (10 atoms, 4×4×4 k-mesh, spin-polarised): 9 s on 4 vCPUs (AMD EPYC).", "PBEsol+U search for the lowest filling of the orbitals, 3 runs (10 atoms, 16 k-points, spin-polarised, light settings): 6 to 57 s each on 4 vCPUs (AMD EPYC), summing to 85 s.", "PBEsol+U single point, 7 runs (10 atoms, spin-polarised): from 5 s (48 k-points, light settings) to 15 s (4×4×4 k-mesh) on 4 vCPUs (AMD EPYC), summing to 68 s.", "PBEsol+U relaxation (10 atoms, 4×4×4 k-mesh, spin-polarised, 7 steps): 26 s on 4 vCPUs (AMD EPYC).", "PBEsol+U relaxation, 2 runs (10 atoms, spin-polarised): 14 s (4×4×4 k-mesh, 5 steps) and 16 s (300 k-points, 2 steps) on 16 vCPUs (AMD EPYC).", "PBEsol+U single point with band energies, 2 runs (10 atoms, 300 k-points, spin-polarised): 11 s (bands at 86 k-points) and 15 s (bands at 136 k-points) on 16 vCPUs (AMD EPYC).", "PBEsol+U single point with band energies (10 atoms, 300 k-points, bands at 22 k-points, spin-polarised): 22 s on 4 vCPUs (AMD EPYC).", "PBEsol+U DFPT permittivity and Born charges with their ground state (10 atoms, 72 k-points, further k-points of its own for the field's response, spin-polarised): 57 s on 16 vCPUs (AMD EPYC).", "phono3py and FourPhonon, phonon Boltzmann transport with three-phonon scattering and randomly sampled four-phonon processes, after a fit of force constants to given forces (5 atoms, 2,197 three-phonon q-points): 76 s on 16 vCPUs (AMD EPYC).", "Together these used 9.0 vCPU-hours."]}}